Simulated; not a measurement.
{"formula": "Fe8Pt", "space_group": "I4/mmm", "property": "magnetic ground state among collinear orders", "method": {"name": "r²SCAN", "program": "dft", "known_error": "On metals of V to Ni other than oxides and halides in our tests, it told rightly whether a magnet has a net moment or is an antiferromagnet in 82 of 96, made strong magnets' net moments 14% too large on average, and gave moments to 13 of 22 that have no magnetic order. Its competing phases and elements may have used one too. Put on one zero, their energies agreed within 0.13 meV per atom in nine of ten, but about one magnetic run in fifty ended in another state."}, "notes": ["The moments are spins alone, and a site's is that within a sphere whose radius is about 0.4 of its atom's shortest bond.", "A label such as Fe1 counts that element's sites, in the structure's order.", "The values with spin–orbit coupling rest on a further run, with no atom moved and the spins started along c. All the others leave it out.", "Moments that are too large can reverse the polarisation's sign, as they do in iron.", "r²SCAN puts the magnetic metals Cr, Fe and Co too low in energy beside many of their compounds, so one that has been made can seem unstable, most of all where that element is among its competing phases.", "In our tests r²SCAN made most magnetic metals' net moments too large, a few by over half. A weak moment can be several times too large, and even a large one may not be real."], "caution": "Some of these results are doubtful; see the notes after them.", "values": {"magnetic_order": "ferromagnetic", "kind_of_order_is_decided_in_this_method": true, "net_moment_μB_per_formula_unit": 22.43, "magnetisation_T": 2.37, "site_moments_μB": {"Fe1": 2.91, "Fe2": 2.83, "Pt": 0.55}, "spin_polarisation_at_fermi_level_percent": -42, "with_spin_orbit": {"sizes_of_spin_moments_μB": {"Fe": 2.9, "Pt": 0.56}, "net_spin_moment_μB_per_formula_unit": 22.67}, "without_it_on_the_same_k_points": {"sizes_of_spin_moments_μB": {"Fe": 2.9, "Pt": 0.57}, "net_spin_moment_μB_per_formula_unit": 22.7}, "list_of_orders": [{"order": "parallel spins", "energy_meV_per_magnetic_atom": 0}, {"order": "spins opposed in none of the Fe1–Fe1 pairs at 2.41 Å, half of the Fe1–Fe2 pairs at 2.53 Å and half at 2.86 Å", "energy_meV_per_magnetic_atom": 216}, {"order": "spins opposed in all of the Fe1–Fe1 pairs at 2.41 Å, half of the Fe1–Fe2 pairs at 2.53 Å and half at 2.86 Å", "energy_meV_per_magnetic_atom": 294}]}, "structure": {"cell": {"a": 8.713, "c": 2.902}, "sites": [["Fe", "8h", 0.3283, 0.3283, 0], ["Fe", "8i", 0.3356, 0, 0], ["Pt", "2a", 0, 0, 0]], "relaxed_in": "r²SCAN", "starting_structure": "a calculated one from the Alexandria database"}, "ground_state": {"method": "r²SCAN", "program": "dft", "energy_above_hull_meV_per_atom": 11}, "notes_on_the_results": {"notes": ["By their coarse meshes of k-points, the list's energies can be several meV off.", "The polarisation is averaged over about 0.1 eV, and is negative since it favours the minority spin.", "The crystal lies 11 meV per atom above another structure of this formula, one from our own calculations in space group R-3.", "This is the lowest state found from 13 collinear starts. The list's distances and energies, per Fe, are from rougher runs with fewer k-points, on the structure relaxed from parallel spins. With the two compared states relaxed and with the full k-points, the best other state lies 195 meV per Fe higher. The list leaves out further states, from +300 up."]}}